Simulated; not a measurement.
{"formula": "KMn5S8", "space_group": "P-1", "property": "relaxed structure and formation energy", "method": {"name": "r²SCAN", "program": "dft", "known_error": "On compounds other than oxides and halides in our tests, it missed measured formation enthalpies by 0.06 eV per atom and volumes by 1.6% on average. Its competing phases and elements may have used any of our builds. Put on one zero, their energies agreed within 0.13 meV per atom in nine of ten, but about one magnetic run in fifty ended in another state."}, "notes": ["A learned potential took the relaxation's first steps, and DFT finished it. No distortion of lower symmetry was looked for, except any that an order of spins or orbitals brings, so the crystal may be unstable against one.", "The hull is built from a list of measured and predicted phases of these elements, in the same method. Most of those were relaxed by a learned potential and then loosely by DFT, which in a few left the potential's cell as it was.", "In our tests the cohesive energies of 22 transition metals missed by 0.4 eV per atom on average, and a compound carries its elements' errors in proportion.", "A label such as Mn1 counts that element's sites, in the structure's order.", "The formation energy is relative to bcc K, antiferromagnetic δ-Mn (lower in r²SCAN than its usual form) and orthorhombic S₈.", "Its gap is called direct or indirect in the zone of the magnetic cell, which is twice as large as the crystal's primitive cell and folds its bands.", "r²SCAN can choose the wrong magnetic order, or give one to a crystal that really has none."], "caution": "Some of these results are doubtful; see the notes after them.", "structure": {"cell": {"a": 3.706, "b": 8.628, "c": 8.936, "alpha": 105.09, "beta": 95.88, "gamma": 90.96}, "sites": [["K", "1a", 0, 0, 0], ["Mn", "1e", 0.5, 0.5, 0], ["Mn", "2i", 0.0692, 0.4594, 0.3036], ["Mn", "2i", 0.2308, 0.8365, 0.418], ["S", "2i", 0.0956, 0.6528, 0.1617], ["S", "2i", 0.1989, 0.3393, 0.5108], ["S", "2i", 0.3335, 0.0161, 0.6616], ["S", "2i", 0.4908, 0.681, 0.8435]], "relaxed_in": "r²SCAN", "before_relaxation": {"source": "a calculated one from the Alexandria database", "space_group": "C2/m", "cell": {"a": 17.554, "b": 3.415, "c": 8.488, "beta": 105.3}, "sites": [["K", "2a", 0, 0, 0], ["Mn", "2d", 0, 0.5, 0.5], ["Mn", "4i", 0.1598, 0, 0.4931], ["Mn", "4i", 0.205, 0, 0.8344], ["S", "4i", 0.0731, 0, 0.6619], ["S", "4i", 0.2588, 0, 0.3404], ["S", "4i", 0.332, 0, 0.0104], ["S", "4i", 0.4132, 0, 0.6678]]}}, "values": {"formation_energy_eV_per_atom": -0.992, "energy_above_hull_meV_per_atom": 15, "cohesive_energy_eV_per_atom": 3.89, "band_gap_eV": 0.35, "gap_is_direct": false, "least_direct_gap_eV": 0.4, "density_g_per_cm3": 3.45, "volume_Å3_per_atom": 19.58, "magnetic_order": "antiferromagnetic", "kind_of_order_is_decided_in_this_method": true, "net_moment_μB_per_formula_unit": 0.0, "dimensions_of_bonding": 3, "is_polar": false, "nearest_neighbours_Å": {"Mn–S": 2.31, "K–S": 3.22}, "neighbours": {"K": "10 S at 3.22 to 3.74 Å and 2 K at 3.71 Å", "Mn1 and Mn3": "6 S at 2.31 to 2.74 Å [MnS₆ octahedron, uneven bonds, angles 83 to 98°]", "Mn2": "6 S (5 at 2.35 to 2.46 and 1 at 3.25 Å) and 1 Mn at 3.17 Å", "S1": "4 Mn at 2.35 to 2.64 Å and 1 K at 3.66 Å", "S2": "5 Mn (3 at 2.36 to 2.42, 1 at 2.74 and 1 at 3.25 Å)", "S3": "3 Mn (1 at 2.31, 1 at 2.32 and 1 at 2.60 Å, the nearest two 92° apart) and 2 K at 3.42 and 3.74 Å", "S4": "3 Mn (2 at 2.35 and 1 at 2.46 Å) and 2 K at 3.22 and 3.39 Å"}, "lowest_mixture_of_other_formulas": [{"formula": "KMn4S8", "space_group": "R-3m", "share_of_atoms": 0.663, "formation_energy_eV_per_atom": -0.925, "structure_is_from": "Alexandria"}, {"formula": "MnS", "space_group": "F-43m", "share_of_atoms": 0.245, "formation_energy_eV_per_atom": -1.12, "structure_is_from": "the Materials Project"}, {"formula": "K2Mn3S4", "space_group": "P2/c", "share_of_atoms": 0.092, "formation_energy_eV_per_atom": -1.301, "structure_is_from": "the Materials Project"}], "energy_above_that_mixture_meV_per_atom": 15}, "notes_on_the_results": {"notes": ["The crystal's relaxation began in space group C2/m with 14 atoms in the primitive cell, and didn't keep that symmetry.", "Through its 6 S, Mn1 shares edges with 6 Mn, and corners with 4 Mn (Mn–S–Mn 129 to 134°). Through its 6 S, Mn2 shares a face with 1 Mn, edges with 6 Mn, and corners with 4 Mn (Mn–S–Mn 123 to 133°). Through its 6 S, Mn3 shares a face with 1 Mn, edges with 4 Mn, and corners with 6 Mn (Mn–S–Mn 123 to 134°). That count leaves out K.", "The MnS in the mixture lies 45 meV per atom below its usual form, which is in space group Fm-3m (COD 9008675).", "Another structure of this formula, one built by analogy with a form of KCr₅S₈, in space group C2/m, lies 13 meV per atom above the crystal.", "Against the structure on which the magnetic orders were first compared, the lowest one's relaxation strains the crystal by up to 6.7% and shifts atoms by up to 0.31 Å.", "Without a U, the gap in r²SCAN of a compound with moments on an open d shell can be several times too narrow."]}, "run_times": {"relaxation_and_ground_state": ["The learned potential PET-OMat, first guess at the structure, which DFT may not use (14 atoms): 12 s on 4 vCPUs (AMD EPYC).", "r²SCAN single point (14 atoms, 60 k-points, spin-polarised): 12 s on 4 vCPUs (AMD EPYC).", "r²SCAN single point, 45 runs (spin-polarised): from 5 s (14 atoms, 144 k-points, light settings) to 3.5 min (28 atoms, 240 k-points) on 16 vCPUs, summing to 16 min.", "r²SCAN relaxation, 11 runs (spin-polarised): from 8 s (28 atoms, 36 k-points, 2 steps) to 4.8 min (28 atoms, 80 k-points, 14 steps) on 16 vCPUs, summing to 9.6 min.", "r²SCAN single point with band energies, 3 runs (28 atoms, 240 k-points, spin-polarised): from 40 s (bands at 30 k-points) to 68 s (bands at 155 k-points) on 16 vCPUs (AMD EPYC), summing to 2.6 min.", "Together these used 7.4 vCPU-hours."]}}